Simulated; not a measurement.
{"property": "how strain changes a point defect's energies", "host": "WC-type TaN", "formula": "TaN", "defect": "Au on a site of Ta", "symbol": "Au_Ta", "method": "Plane-wave PAW DFT, in a supercell of 96 sites with 5×5×4 k-points, Methfessel–Paxton smearing of 0.2 eV and the defect's own symmetry, at 0 K and without vibrations, dispersion or spin–orbit coupling. It started on that site and was rattled and relaxed, and no other site was searched. PBEsol relaxed the atoms to 0.005 eV/Å without strain, and to 0.01 at each strain of the series. r²SCAN and RPBE each moved the atoms again, without strain. Each method has its own lattice and elastic constants, and its cutoff's middle is 510 eV in PBEsol, 570 eV in r²SCAN and 510 eV in RPBE. Each relaxed cell was searched for lower electronic states of that symmetry. A strained one starts from the unstrained structure and magnetic order, so another form may come lower under strain. Dipoles come from the stress less the perfect supercell's, averaged over the defect's own symmetry.", "known_error": "On about 4×4×4 k-points the main method (PBEsol, or RPBE in Fe, Co and Ni) missed 63 measured volumes of solutes and vacancies in elemental metals by just over 25% of their mean size on average, with every clear sign right, which narrowly fails a mark that was set beforehand. It was worst in iron and for both vacancies that were checked, whose contractions came out about twice the measured ones. No compound was checked. The series' departures from straight lines depend on the k-mesh, and are unsure.", "definitions": "Strain and stress are positive in tension. The conventional cell's a lies along x and its b in the plane of x and y, and tensors are listed as xx, yy, zz, yz, xz and xy. The elastic dipole is minus the formation energy's slope in the strain, with the atoms' chemical potentials fixed. The relaxation volume is that energy's slope in the pressure, where 1 Å³ is 6.24 meV/GPa. It's the crystal's change of volume at a fixed number of sites. An atom's listed neighbours are only its nearest, and may leave out bonds that are over about a tenth longer. Under biaxial strain the crystal is a film on the named plane with a free face, and under uniaxial stress a bar along the named direction with free sides, both by linear elasticity.", "notes": ["In this host the slopes under biaxial strain or uniaxial stress may depend on the k-mesh. In three of eight repeats on a finer k-mesh in non-cubic metals, a single defect's slope under biaxial strain or uniaxial stress moved by 12 to 17%, while its volume held."], "host_crystal": {"space_group": "P-6m2", "a_b_c_Å": {"PBEsol": [2.924, 2.924, 2.871], "r²SCAN": [2.936, 2.936, 2.885], "RPBE": [2.964, 2.964, 2.913]}, "volume_per_atom_Å3": {"PBEsol": 10.63, "r²SCAN": 10.77, "RPBE": 11.08}, "bulk_modulus_GPa": {"PBEsol": 359, "r²SCAN": 356, "RPBE": 319}, "elastic_constants_in_PBEsol_GPa": {"C11": 666, "C12": 216, "C13": 156, "C33": 852, "C44": 254, "C66": 225}}, "structure_in_PBEsol": {"point_group_within_0.04_Å": "-6m2", "in_words": "One Au has 6 N at 2.42 Å, and lies on a site of Ta, which in the perfect crystal has 6 neighbours at a mean 2.22 Å.", "nearest_atoms_Å": ["Au 0.00 0.00 0.00", "N 0.00 1.86 -1.54", "N 1.61 -0.93 -1.54", "N -1.61 -0.93 -1.54", "N 0.00 1.86 1.54", "N 1.61 -0.93 1.54", "N -1.61 -0.93 1.54"]}, "Bader_charges_and_volumes_in_PBEsol": "Au -0.13 e and 16.0 Å³; the perfect host's N -1.57 e and 9.6 Å³; the perfect host's Ta +1.57 e and 11.6 Å³", "elastic_dipole_eV": {"PBEsol": [10.2, 10.2, 0.9, 0.0, 0.0, 0.0], "r²SCAN": [10.9, 10.9, 1.2, 0.0, 0.0, 0.0], "RPBE": [11.0, 11.0, 1.6, 0.0, 0.0, 0.0]}, "relaxation_volume_Å3": {"PBEsol": 3.4, "r²SCAN": 3.6, "RPBE": 4.1}, "slopes_of_the_formation_energy": {"meV_per_%_of_biaxial_strain": {"(0 0 1)": {"PBEsol": -202, "r²SCAN": -213, "RPBE": -214}}, "meV_per_%_of_strain_under_uniaxial_stress": {"[1 0 0]": {"PBEsol": -71, "r²SCAN": -76, "RPBE": -76}}}, "agreement_of_the_methods": "Each of the defect's volumes and slopes has 3 methods. Of the 3 that aren't close to zero, they agree on every sign, and their range is a median 6% of the largest size.", "series_in_PBEsol": {"hydrostatic_pressure": {"volume_change_%": [-1.5, 0.0, 1.5], "pressure_GPa": [5.57, 0.0, -5.19], "defect": {"change_in_formation_energy_meV": [111, 0, -114], "mean_distance_from_Au_to_its_6_nearest_N_Å": [2.399, 2.415, 2.432]}}, "biaxial_strain_on_(0 0 1)": {"strain_%": [-2.0, -1.0, 0.0, 1.0, 2.0], "stress_GPa": [-17.87, -8.59, 0.0, 7.93, 15.24], "volume_change_per_unit_strain": 1.63, "defect": {"change_in_formation_energy_meV": [380, 196, 0, -208, -429], "mean_distance_from_Au_to_its_6_nearest_N_Å": [2.384, 2.399, 2.415, 2.432, 2.448]}}, "uniaxial_stress_along_[1 0 0]": {"strain_%": [-1.0, 0.0, 1.0], "stress_GPa": [-6.01, 0.0, 5.63], "volume_change_per_unit_strain": 0.58, "defect": {"change_in_formation_energy_meV": [79, 0, -64], "mean_distance_from_Au_to_its_6_nearest_N_Å": [2.41, 2.415, 2.421]}}}, "run_times": ["PBEsol relaxation, in the DFT code (96 atoms): 97 s on 32 vCPUs (Intel Xeon).", "PBEsol relaxation and search for lower states of the perfect supercell, in the DFT code (96 atoms): 102 s on 32 vCPUs (AMD EPYC).", "PBEsol relaxation and search for lower states, in the DFT code (96 atoms): 1,094 s on 32 vCPUs (Intel Xeon).", "PBEsol relaxations and searches for lower states under strain of the perfect supercell, in the DFT code, 3 runs (96 atoms): 244 to 500 s each on 32 vCPUs (AMD EPYC).", "PBEsol relaxations and searches for lower states under strain, in the DFT code, 3 runs (96 atoms): 795 to 1,608 s each on 32 vCPUs (AMD EPYC, Intel Xeon).", "r²SCAN relaxation and search for lower states of the perfect supercell, in the DFT code (96 atoms): 177 s on 32 vCPUs (AMD EPYC).", "r²SCAN relaxation and search for lower states, in the DFT code (96 atoms): 596 s on 32 vCPUs (AMD EPYC).", "RPBE relaxation and search for lower states of the perfect supercell, in the DFT code (96 atoms): 99 s on 32 vCPUs (AMD EPYC).", "RPBE relaxation and search for lower states, in the DFT code (96 atoms): 328 s on 32 vCPUs (AMD EPYC)."]}